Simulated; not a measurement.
{"formula": "Ba2AlNbO6", "space_group": "Fm-3m", "property": "spin–orbit splittings at the band edges", "method": {"name": "r²SCAN with spin–orbit coupling", "program": "dft", "known_error": "In our tests on 11 semiconductors with no atom heavier than tellurium, r²SCAN's split-off energies were typically 5% under the measured ones (in Carrier and Wei, arXiv:cond-mat/0403409), while its gaps are usually too narrow, and its spin splittings have had only one test against measurement (Sakano et al., arXiv:1205.3005)."}, "notes": ["The bands, and so the gap, were made self-consistent with spin–orbit coupling, with no atom moved.", "The crystal has an inversion, which with time reversal keeps every level twofold, so no band's spins are split.", "The remaining notes are on the crystal's structure and ground state.", "In a wide-gap oxide of Ti, V, Nb, Ta, Mo or W, the gap in r²SCAN is typically 0 to 15% below the measured edge of absorption, by our tests."], "structure": {"cell": {"a": 7.976}, "sites": [["Ba", "8c", 0.25, 0.25, 0.25], ["Al", "4a", 0, 0, 0], ["Nb", "4b", 0.5, 0.5, 0.5], ["O", "24e", 0.2476, 0, 0]], "relaxed_in": "r²SCAN", "starting_structure": "a calculated one from the Alexandria database"}, "values": {"r²SCAN_gap_without_the_coupling_eV": 3.48, "r²SCAN_gap_with_the_coupling_eV": 3.45, "valence_top_at": "Γ", "conduction_bottom_at": "Γ", "valence_spin_splitting_meV": 0, "valence_spin_splitting_coefficient_α_eV_Å": 0, "conduction_split_off_energy_eV": 0.086, "conduction_spin_splitting_meV": 0, "conduction_spin_splitting_coefficient_α_eV_Å": 0}, "ground_state": {"method": "r²SCAN", "program": "dft", "energy_above_hull_meV_per_atom": 10, "magnetic_order": "none"}, "notes_on_the_results": {"notes": ["Without the coupling, the valence edge at Γ is a threefold level. With it, the second pair of levels there lies under 1 meV lower than the first, and the third 18 meV lower. The closest fit to one threefold level has a split-off energy of 18 meV. That doesn't count as a value, since without the coupling another level lies only 249 meV beyond it, and may be among those pairs.", "Without the coupling, the conduction edge at Γ is a threefold level. With it, the edge there is fourfold, counting spins, and a twofold level lies 86 meV higher, which is the split-off energy."]}, "run_times": {"this_property": ["r²SCAN+SOC single point with band energies (10 atoms, 4×4×4 k-mesh, with a search for the band edges over many further k-points): 6 s on 16 vCPUs (AMD EPYC)."]}}